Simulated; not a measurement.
{"formula": "SrMo6S8", "space_group": "R-3", "property": "Raman spectrum", "method": {"name": "harmonic modes at Γ, from force constants by displacements in r²SCAN", "program": "The DFT code, with our own scripts for the modes and their symmetries", "known_error": "In our tests on 8 metals, half of 23 measured Raman lines were met within 2.1%, but three were 13 to 15% off."}, "notes": ["Only a few kinds of bond are examined in naming a mode's motion, so it may also stretch others.", "The lines' areas aren't calculated.", "Scattering by magnons is left out.", "The k-points can move a metal's low modes far: in our tests a denser mesh raised one by half in one metal, and made a large imaginary one real in another."], "caution": "Some of these results are doubtful; see the notes after them.", "values": {"lines_allowed_by_symmetry": 14, "strongest_line_cm-1": null, "strongest_line_percent_of_area": null, "strongest_line_efficiency_1e-9_per_cm_per_sr": null, "total_efficiency_1e-9_per_cm_per_sr": null, "lines": [{"frequency_cm-1": 110, "symmetry": "Eg", "kinetic_energy_and_motion": "Mo 54%, S 46%"}, {"frequency_cm-1": 124, "symmetry": "Ag", "kinetic_energy_and_motion": "Mo 62%, S 38%"}, {"frequency_cm-1": 155, "symmetry": "Eg", "kinetic_energy_and_motion": "Mo 68%, S 32%"}, {"frequency_cm-1": 201, "symmetry": "Ag", "kinetic_energy_and_motion": "S 52%, Mo 48%"}, {"frequency_cm-1": 221, "symmetry": "Eg", "kinetic_energy_and_motion": "Mo 54%, S 46%"}, {"frequency_cm-1": 252, "symmetry": "Ag", "kinetic_energy_and_motion": "S 73%, Mo 27%"}, {"frequency_cm-1": 254, "symmetry": "Eg", "kinetic_energy_and_motion": "S 84%, Mo 16%"}, {"frequency_cm-1": 267, "symmetry": "Eg", "kinetic_energy_and_motion": "S 56%, Mo 44%; stretches Mo–S"}, {"frequency_cm-1": 268, "symmetry": "Ag", "kinetic_energy_and_motion": "Mo 54%, S 46%"}, {"frequency_cm-1": 287, "symmetry": "Ag", "kinetic_energy_and_motion": "Mo 85%, S 15%"}, {"frequency_cm-1": 289, "symmetry": "Eg", "kinetic_energy_and_motion": "S 67%, Mo 33%"}, {"frequency_cm-1": 354, "symmetry": "Eg", "kinetic_energy_and_motion": "S 69%, Mo 31%; stretches Mo–S"}, {"frequency_cm-1": 360, "symmetry": "Ag", "kinetic_energy_and_motion": "S 88%; stretches Mo–S"}, {"frequency_cm-1": 441, "symmetry": "Ag", "kinetic_energy_and_motion": "S 88%; stretches Mo–S"}], "optical_modes_by_where_symmetry_allows_them": {"Raman": "7Ag + 7Eg", "infrared": "7Au + 7Eu"}}, "structure": {"cell": {"a": 9.314, "c": 11.624}, "sites": [["Sr", "3a", 0, 0, 0], ["Mo", "18f", 0.0134, 0.1704, 0.4053], ["S", "6c", 0, 0, 0.2467], ["S", "18f", 0.0115, 0.3768, 0.2517]], "relaxed_in": "r²SCAN", "starting_structure": "a measured one from the Crystallography Open Database"}, "ground_state": {"method": "r²SCAN", "program": "dft", "energy_above_hull_meV_per_atom": 0, "magnetic_order": "ferromagnetic", "kind_of_order_is_decided_in_this_method": false}, "notes_on_the_results": {"notes": ["In r²SCAN the crystal has no gap, so any laser would be in resonance.", "A separate calculation of its harmonic spectrum, by frozen waves, found no imaginary mode at its own wavevectors.", "The remaining notes are on the crystal's structure and ground state.", "The magnetic order is undecided, since a rougher run with opposed spins, which are slight within the atomic spheres, ended near or below parallel spins and wasn't followed up. DFT often gives a metal weak moments that the real one lacks, so this one's may not be real.", "The ground state's Fermi level lies about 0.4 eV below a gap of about 1.2 eV, with 2 holes between them for every 15 atoms."]}, "run_times": {"this_property": ["r²SCAN finite-difference Γ-point phonons with their ground state (15 atoms, 324 k-points, spin-polarised): 23 min on 16 vCPUs (AMD EPYC)."]}}